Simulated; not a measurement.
{"title": "Selective deposition: binding and first reactions of MoCl₅ [molybdenum pentachloride] on bare amorphous Al₂O₃", "notation": "A star marks what is bound to the surface.", "series": [{"series": "Selective deposition: MoCl₅ [molybdenum pentachloride] on each surface", "what_changes": "the surface"}, {"series": "Selective deposition: each precursor on bare amorphous Al₂O₃", "what_changes": "the precursor"}], "method": {"slab": "The slab was cut from a glass that the learned potential PET-MAD-S 1.6 quenched from the melt, and that r²SCAN+rVV10 relaxed to zero stress. Its lower part is held, and carries three split water molecules. That potential placed the water, and annealed the slab, and r²SCAN+rVV10 then chose among several forms. For this record DFT relaxed all but the 52 held atoms of the slab's 99 (Al₃₆H₆O₅₇), in a periodic cell of 10.36 by 10.70 Å at 90° (1.11 nm²) that is 30 Å high.", "dft": "Plane-wave PAW DFT, with a cutoff of 540 eV (around which the plane waves fade out), the Γ point alone, Gaussian smearing of 0.01 eV and a dipole correction. Each gas is one molecule in a box, at the same cutoff. Structures were converged on r²SCAN+rVV10's own forces, to 0.03 eV/Å unless a doubt says otherwise, by our optimiser, in which a learned potential only chooses the next point. Each energy is then a single point with a search for lower electronic states, magnetic ones included. The values in HSE06-D3(BJ), optB88-vdW and rev-vdW-DF2 are such single points on r²SCAN+rVV10's structures, and not those methods' own minima or saddles. ωB97M-V was run only where r²SCAN+rVV10 gives the slab a gap of over 1.2 eV in all the states concerned.", "search_for_poses": "Poses of the whole molecule were proposed by the learned potential PET-MAD-S 1.6.0 and another learned potential, from 208 starts and by brief heating. DFT relaxed 6 of the lowest. The bound state is the lowest that stayed whole, of those and of the reactions' own starts, and a lower one may exist.", "search_for_reactions": "The sorts of reaction were chosen by rule, from the molecule's groups and the face's sites. Each was searched with the potential PET-MAD (PET-MAD-S 1.6, learned from r²SCAN without spin), with D3(BJ) added, from many docked starts at a few sites of each kind and from the lowest poses, by climbing from half-made bonds and by driving them. A second search with a learned potential proposed further paths. DFT followed the likeliest paths of the likeliest sorts, going by their tops and by how firmly their products are held. A product is its own path's, and a lower one may lie at another site. No barrier was searched for between the gas, the bound state and a path's own start. A lower path, or another reaction altogether, may exist.", "warnings": "The optimiser's points go through the program's interface for dynamics, which can warn of a trajectory's energy whenever the search jumps to an unrelated structure. A real change of electronic state at a given structure shows against its single point, and is then listed as a doubt.", "states": "All of these are r²SCAN+rVV10's, unless a key names another method. An atom's number is its place in the cell, and a bonded neighbour is any atom within about 1.3 times the sum of the covalent radii, which at a saddle can be a mere contact. Energies count from the surface before the step, with any arriving gas far away. An imaginary wavenumber is from DFT's curvature along a direction that the optimiser's model gave, so its size is a lower limit. Atoms' moments are Hirshfeld's. A slab's gap and edges are those of the whole thin slab at its k-points, surface states and underside included, so they aren't the material's own. Where a molecule has no bound empty level, its LUMO is a state of its box. The dipole is the whole cell's, and is positive where its positive end is on top. Positions are those of the molecule and the atoms that hold it, with the vacuum along +z."}, "known_errors": ["This method's transition states missed our check against measurements: r²SCAN+rVV10 put 18 of 19, mostly of small molecules on silicon and metals, lower against the gas than experiments do, and was off by 0.38 eV on average (76% of their mean size, or 3.7 decades in a rate at 250 °C), and rev-vdW-DF2 by 0.30 eV (59%). A second check judged r²SCAN+rVV10's mean errors by pass marks that we fixed beforehand. Its measurements are mostly of small molecules, and its desorptions mostly of weakly bound ones, near 200 K. The 55 free-energy barriers to desorption from metals were 22% off, mostly too high, which passes, but is no better than guessing one value for all (rev-vdW-DF2 was 30% off, mostly too low, and misses). Without Au and Ag r²SCAN+rVV10's error is 32%, which would miss. The 31 on bare oxides and graphite were 18% off, which passes (rev-vdW-DF2 was 29% off, and misses). The 20 prefactors of desorption were 1.5 decades off, mostly too high, which only just passes, but is no better than guessing one value for all. The 16 free-energy barriers to a first reaction on metals were 26% off, mostly too low, which misses (rev-vdW-DF2 was 26% off, mostly too low, and misses). The 14 free-energy barriers to a layer's decomposition on metals were 51% off, mostly too high, which misses, and is no better than guessing one value for all (rev-vdW-DF2 was 50% off, and misses). The worst was four times too high, in a perfect layer that left its fragments no free site, and 3 more layers gave no value. The 10 chances that a precursor reacts at a collision were 4.2 decades off, too high in 8, which misses, and is no better than guessing one value for all (rev-vdW-DF2 was 4.0 decades off, too high in 8, and misses). About half of those references are our estimates from the dose that saturates a face, whereas the calculation is for its best site. The 12 chances that H₂ or CH₄ reacts at a collision with a metal were 1.6 decades off, too high in 12, which passes (rev-vdW-DF2 was 1.0 decades off, too high in 10, and passes). The 43 full layers' densities were 27% off, which misses. On metals the outcome was right for 42 of 43 molecules that react on heating, and 18 of 27 that leave whole, which misses. Another 5 of its slowest cases hadn't ended. No rate was checked for a precursor of Mo, Ru or Hf, on a native oxide, or for any precursor on a layer.", "In r²SCAN+rVV10, 39 bound states moved by 0.02 eV on average (1% of the binding), and by 0.2 eV at most. The tops of 34 fastest reactions moved by 0.11 eV (11% of the barrier): four were lower by 0.1 to 0.5 eV, and three were higher, the worst by 0.8 and 1.2 eV. Once a slower reaction's top fell by 0.5 eV, which made it the fastest. Both searches share their potentials and their rules for sites, so they can miss the same path.", "Outside the rates, energies are electronic ones, extrapolated to no smearing, with no zero-point, thermal or entropy terms and no spin–orbit coupling. They hold for this slab and coverage, and the slab's size wasn't varied for this case.", "The face is one ideal slab, without steps, defects or impurities other than any that its description names, and it carries one such molecule in each cell.", "These are calculated steps on ideal slabs, and no forecast of whether or where a film grows, even where the methods agree. A rule that we built on such steps called 22 of 50 published cases of selective deposition rightly (44%), where always saying “no selectivity” gets 25."], "doubts": ["This is one patch of 1.1 nm² of one glass, whose sites differ from each other and from other patches'.", "Some of these results are doubtful; see the notes after them."], "binding": {"value": {"quantity": "adsorption energy, which is negative where it binds. With its sign turned it's the barrier to desorption, if none lies in the way of adsorption", "eV": {"r²SCAN+rVV10": -2.86, "HSE06-D3(BJ)": -3.01, "optB88-vdW": -2.72, "rev-vdW-DF2": -2.51}, "agreement": "The slab's 4 methods with dispersion agree on the sign, and span 0.50 eV, or 17% of r²SCAN+rVV10's value."}, "relaxed_poses_above_the_lowest_in_r²SCAN+rVV10_eV": "0.00 (it reacted), 0.39, 0.63, 0.63, 0.75, 0.77. These are the relaxations' own energies, before any search for a lower magnetic state.", "held_by": "1 bond between its Mo and the face's O and 2 bonds between its Cl and the face's Al", "shortest_distances_Å": {"its Mo to the face's O": 1.9, "its Cl to the face's Al": 2.19}, "its_most_stretched_bond": "Mo–Cl, by 23%", "states": {"the surface alone": {"bonded_neighbours_Å": {"O71": "Al88 1.67, Al89 1.77", "Al88": "O71 1.67, O82 1.67, O61 1.76"}, "bader_charges_e": {"O71": -1.68, "Al88": 2.54}, "gap_eV": {"r²SCAN+rVV10": 4.33, "HSE06-D3(BJ)": 5.39}, "band_edges_from_the_vacuum_eV": {"r²SCAN+rVV10": {"highest_filled": -7.2, "lowest_empty": -2.87}, "HSE06-D3(BJ)": {"highest_filled": -8.03, "lowest_empty": -2.64}}, "dipole_e_Å": -0.65}, "the free molecule": {"bonded_neighbours_Å": {"Mo100": "Cl105 2.22, Cl104 2.24, Cl101 2.24, Cl103 2.31, Cl102 2.31", "Cl105": "Mo100 2.22"}, "bader_charges_e": {"Mo100": 2.08, "Cl105": -0.38}, "moments_muB": {"molecule": 1.0, "Mo100": 0.79}, "homo_lumo_gap_eV": {"r²SCAN+rVV10": 0.49, "HSE06-D3(BJ)": 1.66}}, "the bound molecule": {"bonded_neighbours_Å": {"O71": "Al88 1.82, Al89 2.03, Mo100 1.90", "Al88": "O82 1.68, O61 1.76, O71 1.82, Cl105 2.19", "Mo100": "O71 1.90, Cl101 2.24, Cl104 2.24, Cl102 2.28, Cl103 2.43, Cl105 2.74", "Cl105": "Al88 2.19, Mo100 2.74"}, "bader_charges_e": {"O71": -1.35, "Al88": 2.56, "Mo100": 2.21, "Cl105": -0.74, "sum over the atoms from the gas": -0.39}, "moments_muB": {"cell": 1.0, "Mo100": 0.8}, "gap_eV": {"r²SCAN+rVV10": 0.69, "HSE06-D3(BJ)": 1.9}, "dipole_e_Å": -0.7}}, "vibrations": {"method": "r²SCAN+rVV10, harmonic, with imaginary wavenumbers written as negative", "moving_atoms": "Cl5MoO", "zero_point_energy_less_the_reactants_eV": 0.03, "wavenumbers_per_cm": [657, 551, 415, 408, 384, 370, 308, 295, 204, 185, 168, 163, 147, 120, 113, 109, 90, 80, 60, 44, 35]}, "positions_Å": "O61 11.09 5.57 14.84; O71 8.82 7.00 16.08; O82 11.56 8.14 15.47; Al88 10.63 6.84 15.96; Al89 7.62 5.63 15.17; Mo100 8.31 7.51 17.84; Cl101 8.36 7.19 20.06; Cl102 9.57 9.41 17.76; Cl103 6.98 5.49 17.61; Cl104 6.42 8.71 17.67; Cl105 10.71 6.20 18.05"}, "reactions": [{"sort": "scission of its Mo–Cl bond", "equation": "MoCl₅ → MoCl₄* + Cl*", "reacting_bonds": {"where_the_path's_search_began": "with the molecule's Mo brought to an O atom bonded to three Al, and its Cl to an Al atom bonded to one Al and four O, across the bond between those", "bonds_to_form": ["Mo100–O90", "Cl101–Al75"], "bonds_to_break": ["Mo100–Cl101"], "bonds_free_to_break_or_stay": ["O90–Al75"]}, "outcome": "No barrier was found along this path. DFT followed it downhill to the reacted state. It starts 0.25 eV below the reactants apart, with the gas's nearest atom 4.0 Å from one of the surface's.", "values": [{"quantity": "reaction energy with all the products on the surface, from the reactants apart", "eV": {"r²SCAN+rVV10": -3.22, "HSE06-D3(BJ)": -3.33, "optB88-vdW": -3.08, "rev-vdW-DF2": -2.9}, "agreement": "The slab's 4 methods with dispersion agree on the sign, and span 0.43 eV, or 13% of r²SCAN+rVV10's value."}], "states": [{"state": "the path's start", "is": "no minimum, but the point from which DFT's free relaxation began, as the potential's search placed it", "energy_eV": -0.25, "lengths_Å": {"Mo100–O90": 4.72, "Cl101–Al75": 4.11, "Mo100–Cl101": 2.3, "O90–Al75": 1.7}}, {"state": "the path's end", "is": "a minimum", "energy_eV": -3.22, "lengths_Å": {"Mo100–O90": 2.04, "Cl101–Al75": 2.22, "Mo100–Cl101": 4.05, "O90–Al75": 1.84}, "bonded_neighbours_Å": {"Al75": "O77 1.81, O90 1.84, O79 1.84, O67 1.92, Cl101 2.22", "O90": "Al75 1.84, Al89 1.88, Mo100 2.04", "Mo100": "O71 2.00, O90 2.04, Cl103 2.26, Cl102 2.27, Cl105 2.27, Cl104 2.53", "Cl101": "Al75 2.22"}, "bader_charges_e": {"Al75": 2.57, "O90": -1.46, "Mo100": 2.24, "Cl101": -0.81, "sum over the atoms from the gas": -0.53}, "moments_muB": {"cell": 1.0, "Mo100": 0.79}, "gap_eV": {"r²SCAN+rVV10": 0.55, "HSE06-D3(BJ)": 1.72}, "dipole_e_Å": -0.62, "other_bonds_since_the_reactants": "Al63–O77, O71–Mo100 and Al88–Cl104 formed, and Al54–O90 parted"}], "positions_Å": {"the path's end": "O67 7.55 2.77 13.53; O71 8.82 6.54 16.27; Al75 8.62 2.54 15.11; O77 9.20 0.86 14.74; O79 10.22 2.98 14.30; Al88 10.57 6.80 15.91; Al89 7.63 5.61 15.07; O90 8.54 4.20 15.90; Mo100 8.72 5.14 17.70; Cl101 7.07 1.67 16.43; Cl102 6.46 5.07 17.88; Cl103 9.34 3.11 18.48; Cl104 11.20 5.67 17.73; Cl105 8.73 6.42 19.58"}}], "rates": {"about": "Rates are by transition-state theory, from each named method's energies on r²SCAN+rVV10's structures, with a value for each temperature. The spread is the range of the methods' logarithms. rev-vdW-DF2 and optB88-vdW are close kin, so their agreement shows little. Gases are ideal, with their translation, rigid rotation, symmetry number and spin. Calculated vibrations are r²SCAN+rVV10's harmonic ones, of the whole molecule and of the surface's light atoms that it engages. A small imaginary one counts as real, and any under 50 cm⁻¹ is raised to that. Every site is taken to cover 0.2 nm², to match the calculated one, to ignore its neighbours and to trap each molecule that strikes it while it's empty. Desorption follows from that by detailed balance. “At once” marks a constant over kT/h, about 10¹³ s⁻¹, where this theory fails and no spread is given. A reaction's rate is how fast an unreacted site is converted for good, if that were its only reaction. A product can fall back until its by-product leaves, or until a further step uses it up, which is assumed to take a second. Only the time that a site spends unreacted is counted, so a rate can exceed that step's. A reaction with no barrier, whose product lies below the bound molecule, is taken straight from the gas, with no wait as that molecule, so its rate is an upper limit. The rate includes the wait for a molecule, so it can't exceed the collisions, and methods that all reach that limit may still differ on the barrier. Tunnelling, other conformers and a weakly bound molecule's free gliding are left out, so the spread isn't the whole error. These are single steps on an ideal face, and not rates of growth.", "celsius": [150, 250, 350, 450], "gas_pressure_Pa": 10, "log10_collisions_with_a_site_per_second": [4.2, 4.1, 4.1, 4.1], "the_whole_molecule": {"vibrations": "calculated", "entropy_of_adsorption_J_per_mol_K_at_250_C_and_1_bar": -193, "desorption": {"log10_prefactor_per_second_at_250_C": 18.0, "arrhenius_activation_energy_eV_at_250_C": {"r²SCAN+rVV10": 2.75, "rev-vdW-DF2": 2.4, "optB88-vdW": 2.61, "HSE06-D3(BJ)": 2.9}, "log10_rate_constant_per_second": {"r²SCAN+rVV10": [-14.7, -8.4, -4.2, -1.2], "rev-vdW-DF2": [-10.6, -5.1, -1.4, 1.2], "optB88-vdW": [-13.1, -7.1, -3.1, -0.2], "HSE06-D3(BJ)": [-16.5, -9.9, -5.4, -2.2], "spread": [5.9, 4.8, 4.0, 3.4]}}, "log10_share_of_sites_taken_if_it_did_not_react": {"r²SCAN+rVV10": [0.0, 0.0, 0.0, 0.0], "rev-vdW-DF2": [0.0, 0.0, 0.0, 0.0], "optB88-vdW": [0.0, 0.0, 0.0, 0.0], "HSE06-D3(BJ)": [0.0, 0.0, 0.0, 0.0], "spread": [0.0, 0.0, 0.0, 0.0]}}, "reactions": [{"equation": "MoCl₅ → MoCl₄* + Cl*", "note": "No barrier was found on the path to its product, so its rate is an upper limit.", "vibrations": "calculated", "log10_chance_that_a_colliding_molecule_reacts_before_it_leaves": {"r²SCAN+rVV10": [0.0, 0.0, 0.0, 0.0], "rev-vdW-DF2": [0.0, 0.0, 0.0, 0.0], "optB88-vdW": [0.0, 0.0, 0.0, 0.0], "HSE06-D3(BJ)": [0.0, 0.0, 0.0, 0.0], "spread": [0.0, 0.0, 0.0, 0.0]}, "log10_rate_per_site_per_second": {"r²SCAN+rVV10": [4.2, 4.1, 4.1, 4.1], "rev-vdW-DF2": [4.2, 4.1, 4.1, 4.1], "optB88-vdW": [4.2, 4.1, 4.1, 4.1], "HSE06-D3(BJ)": [4.2, 4.1, 4.1, 4.1], "spread": [0.0, 0.0, 0.0, 0.0]}}]}, "notes_on_the_results": {"doubts": ["The bound molecule has a bond far longer than in the gas (Mo–Cl, by 23%), so it's only loosely called whole."]}, "run_times": ["placing of the adsorbate's starts, by geometry alone: 3 s on 4 vCPUs (AMD EPYC).", "relaxations with a learned potential, and not DFT, 2 runs (105 atoms): 2 to 27 s each on one shared H100.", "anneals by molecular dynamics, and relaxations with a learned potential, and not DFT, 2 runs (105 atoms): 37 to 69 s each on one shared H100.", "search for poses with the learned potential PET-MAD-S 1.6.0 and D3 (105 atoms): 978 s on 16 vCPUs (AMD EPYC).", "r²SCAN+rVV10 relaxation, with the learned potential PET-MAD choosing the steps, 10 runs (99 to 105 atoms): 68 to 297 s each on 16 vCPUs (AMD EPYC, Intel Xeon).", "r²SCAN+rVV10 single point, with a search for lower electronic states, 7 runs (99 to 105 atoms): 46 to 354 s each on 16 vCPUs (AMD EPYC, Intel Xeon).", "r²SCAN+rVV10 relaxation of a molecule in the DFT code, with the learned potential PET-MAD choosing the steps (6 atoms): 104 s on 8 vCPUs (AMD EPYC).", "r²SCAN+rVV10 single point of a molecule in the DFT code, with a search for lower electronic states (6 atoms): 59 s on 8 vCPUs (AMD EPYC).", "search for the step's paths with the learned potential PET-MAD and D3(BJ) (105 atoms): 3,479 s on 16 vCPUs (Intel Xeon).", "first guesses at the step's saddles with the learned potential PET-MAD and D3(BJ) (105 atoms): 374 s on 16 vCPUs (Intel Xeon).", "searches for saddles and their ends with a learned potential, and not DFT, 3 runs (105 atoms): 28 to 154 s each on one shared H100.", "turning groups about their bonds, with no energies: 1 s on 4 vCPUs (AMD EPYC).", "checks of the proposed structures with the learned potential PET-MAD and D3(BJ) (105 atoms): 508 s on 8 vCPUs (AMD EPYC).", "r²SCAN+rVV10 search for saddles and their ends in the DFT code, with the learned potential PET-MAD choosing the steps (105 atoms): 702 s on 32 vCPUs (Intel Xeon).", "rev-vdW-DF2 single point of a molecule in the DFT code, with a search for lower electronic states (6 atoms): 35 s on 8 vCPUs (AMD EPYC).", "optB88-vdW single point of a molecule in the DFT code, with a search for lower electronic states (6 atoms): 36 s on 8 vCPUs (AMD EPYC).", "HSE06-D3(BJ) single point of a molecule in the DFT code, with a search for lower electronic states (6 atoms): 16 s on one H200.", "rev-vdW-DF2 single point, with a search for lower electronic states, 3 runs (99 to 105 atoms): 49 to 288 s each on 16 vCPUs (Intel Xeon).", "optB88-vdW single point, with a search for lower electronic states, 3 runs (99 to 105 atoms): 58 to 177 s each on 16 vCPUs (AMD EPYC, Intel Xeon).", "HSE06-D3(BJ) single point, with a search for lower electronic states, 3 runs (99 to 105 atoms): 278 to 978 s each on 16 vCPUs (AMD EPYC, Intel Xeon).", "r²SCAN+rVV10 force constants by finite differences in the DFT code, 4 runs (99 to 105 atoms): 168 to 2,249 s each on 16 vCPUs (Intel Xeon).", "r²SCAN+rVV10 force constants by finite differences in the DFT code (6 atoms): 446 s on 8 vCPUs (AMD EPYC)."]}